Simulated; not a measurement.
{"formula": "CsAg3HfS4", "space_group": "P-43m", "property": "orbital make-up of the electronic states", "method": {"name": "r²SCAN+rVV10, with Löwdin's projections of the states", "program": "our DFT code", "known_error": "In our tests on 61 crystals, our DFT code and VASP agreed within 0.05 eV on a centre and 1 point on a share nine times in ten, but another choice of orbitals often changes a share by 10 to 60% of itself, and typically moves a centre by 0.1 eV, or by 0.3 for an early metal's d and 0.7 for a metal's p."}, "notes": ["Our DFT code projects the states on free atoms' orbitals, made orthogonal by Löwdin's method, and our own script averages over energy, so counts and shares are approximate.", "A shell's centre is the mean energy of the middle 80% of its filled states, over all its element's atoms, and its marks are the means around their 10% and 90% points. Its count includes its share of the bonds, so a formally empty shell has one too.", "Energies are from the valence-band top, and states are counted down to −12 eV, or −17 for Cs 5p, Hf 5d and S 3p. A shell may have gaps between its marks, so its centre is a mean and needn't be a level. Weight in a distant band can pull a mark far out, and the centre too.", "The shares of the highest filled and the lowest empty state are means over any states that are degenerate with them. Those within 0.3 eV can differ, since a flatter band nearby can outweigh that state.", "The empty d shell of Cs isn't projected on, so the other atoms' shares take in part of that weight.", "These states are calculated without spin–orbit coupling, which would split Cs 5p and Hf 5d.", "The remaining notes are on the crystal's structure and ground state.", "r²SCAN+rVV10 puts Cu's and Ag's filled d levels too high, so such a compound's gap is typically 0.6 to 1.1 eV too narrow, and can close."], "caution": "Some of these results are doubtful; see the notes after them.", "values": {"filled_shells": {"Cs 5p": {"electrons_per_atom": 6.0, "centre_eV": -7.67, "lower_mark_eV": -7.7, "upper_mark_eV": -6.7}, "Ag 4d": {"electrons_per_atom": 9.8, "centre_eV": -3.09, "lower_mark_eV": -4.2, "upper_mark_eV": -1.5}, "Hf 5d": {"electrons_per_atom": 2.9, "centre_eV": null, "lower_mark_eV": null, "upper_mark_eV": -1.6}, "S 3p": {"electrons_per_atom": 4.8, "centre_eV": -2.51, "lower_mark_eV": -4.3, "upper_mark_eV": -0.5}}, "shares_within_0.3_eV_of_the_valence_band_top_percent": {"S 3p": 68, "Ag 4d": 28, "the rest": 3}, "shares_within_0.3_eV_of_the_conduction_band_bottom_percent": {"S 3p": 4, "Hf 5d": 2, "Ag 4d": 1, "the rest": 93}, "shares_of_the_highest_filled_state_percent": {"S 3p": 69, "Ag 4d": 29, "the rest": 2}, "shares_of_the_lowest_empty_state_percent": {"S 3p": 2, "Ag 4d": 1, "the rest": 98}}, "structure": {"cell": {"a": 6.39}, "sites": [["Cs", "1a", 0, 0, 0], ["Ag", "3c", 0, 0.5, 0.5], ["Hf", "1b", 0.5, 0.5, 0.5], ["S", "4e", 0.2858, 0.2858, 0.2858]], "relaxed_in": "r²SCAN+rVV10", "starting_structure": "a calculated one from the Open Quantum Materials Database"}, "ground_state": {"method": "r²SCAN+rVV10", "program": "our DFT code", "energy_above_hull_meV_per_atom": 110, "magnetic_order": "none"}, "notes_on_the_results": {"notes": ["Part of Hf 5d lies far down, among the s bands, which pull its lower mark down to −10.0 eV, and can pull its centre too, which comes out at −3.22 eV, so neither is given as a value.", "The highest energy at which Cs 5p holds most of the states is −7.63 eV, and the next band begins 3.05 eV above that.", "The rest of the states lies in shells that aren't named, such as most elements' outer s, or in no orbital, as between the atoms. At the conduction-band bottom it is so large that the named shells are a poor description. Most metals' empty p shells aren't projected on, so their neighbours' counts and shares take in part of that weight."]}, "run_times": {"this_property": ["Our DFT code, r²SCAN+rVV10 single point with density of states (9 atoms, 4×4×4 k-mesh, 9×9×9 k-mesh for the density of states): 12 s on 16 vCPUs (Intel Xeon)."]}}